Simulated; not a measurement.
{"formula": "RbFeOsP2", "space_group": "I-4m2", "property": "relaxed structure and formation energy", "method": {"name": "r²SCAN", "program": "dft", "known_error": "On magnetic metals in our tests, it missed measured formation enthalpies by 0.08 eV per atom and volumes by 2% on average. Its competing phases and elements may have used any of our builds. Put on one zero, their energies agreed within 0.13 meV per atom in nine of ten, but about one magnetic run in fifty ended in another state."}, "notes": ["A learned potential took the relaxation's first steps, and DFT finished it. No distortion of lower symmetry was looked for, except any that an order of spins or orbitals brings, so the crystal may be unstable against one.", "The values with spin–orbit coupling rest on a further run, with no atom moved and the spins started along c. All the others leave it out.", "The hull is built from a list of measured and predicted phases of these elements, in the same method. Most of those were relaxed by a learned potential and then loosely by DFT, which in a few left the potential's cell as it was.", "In our tests the cohesive energies of 22 transition metals missed by 0.4 eV per atom on average, and a compound carries its elements' errors in proportion.", "The states at the Fermi level are averaged over about 0.1 eV.", "Our list of phases has no other structure of this formula, so none was compared.", "r²SCAN puts the magnetic metals Cr, Fe and Co too low in energy beside many of their compounds, so one that has been made can seem unstable, most of all where that element is among its competing phases. In our tests, the formation energies of CoSb, Co₂P, Zr₂Co, HfCo₂, FeGe, FeSi and Cr₃Si lay about 0.1 to 0.2 eV per atom above measured ones, but those of Pt's alloys with Cr or Fe (CrPt₃, FePt, FePt₃ and Fe₃Pt) lay about as far below.", "r²SCAN can give a metal moments that are too large, or that the real one lacks, and can choose the wrong order."], "values": {"formation_energy_eV_per_atom": -0.482, "energy_above_hull_meV_per_atom": 0, "cohesive_energy_eV_per_atom": 4.54, "band_gap_eV": 0.0, "states_at_fermi_level_per_eV_per_atom": 0.51, "unenhanced_sommerfeld_coefficient_mJ_per_K2_per_mol_of_atoms": 1.2, "density_g_per_cm3": 6.39, "volume_Å3_per_atom": 20.45, "magnetic_order": "antiferromagnetic", "kind_of_order_is_decided_in_this_method": true, "net_moment_μB_per_formula_unit": 0.0, "formation_energy_with_spin_orbit_eV_per_atom": -0.475, "band_gap_with_spin_orbit_eV": 0.0, "states_at_fermi_level_with_spin_orbit_per_eV_per_atom": 0.47, "dimensions_of_bonding": 3, "is_polar": false, "nearest_neighbours_Å": {"Fe–P": 2.31, "Os–P": 2.31, "Rb–P": 3.49}, "neighbours": {"Rb": "8 P at 3.49 Å [RbP₈ cube]", "Fe": "4 P at 2.31 Å and 4 Os at 2.69 Å [FeP₄ tetrahedron]", "Os": "4 P at 2.31 Å and 4 Fe at 2.69 Å [OsP₄ tetrahedron]", "P": "2 Fe at 2.31 Å, 2 Os at 2.31 Å and 4 Rb at 3.49 Å"}, "shortest_distances_of_other_pairs_Å": {"Rb–Rb": 3.8, "Fe–Fe": 3.8, "Os–Os": 3.8}, "lowest_mixture_of_other_formulas": [{"formula": "RbFe2P2", "space_group": "I4/mmm", "share_of_atoms": 0.5, "formation_energy_eV_per_atom": -0.499, "structure_is_by_analogy": true}, {"formula": "RbOs2P2", "space_group": "I4/mmm", "share_of_atoms": 0.5, "formation_energy_eV_per_atom": -0.458, "structure_is_by_analogy": true}], "energy_above_that_mixture_meV_per_atom": -4}, "structure": {"cell": {"a": 3.804, "c": 14.13}, "sites": [["Rb", "2a", 0, 0, 0], ["Fe", "2c", 0, 0.5, 0.25], ["Os", "2d", 0, 0.5, 0.75], ["P", "4e", 0, 0, 0.3428]], "relaxed_in": "r²SCAN", "before_relaxation": {"source": "a calculated one from the Open Quantum Materials Database", "space_group": "I-4m2", "cell": {"a": 3.835, "c": 13.863}, "sites": [["Rb", "2a", 0, 0, 0], ["Fe", "2c", 0, 0.5, 0.25], ["Os", "2d", 0, 0.5, 0.75], ["P", "4e", 0, 0, 0.3416]]}}, "notes_on_the_results": {"notes": ["Through its 4 P, Fe shares edges with 4 Os, and corners with 4 Fe (Fe–P–Fe 111°). Through its 4 P, Os shares edges with 4 Fe, and corners with 4 Os (Os–P–Os 111°). That count leaves out Rb.", "The formation energy is relative to bcc Rb, ferromagnetic bcc Fe, hcp Os and black P (measured enthalpies usually start from red P or else from white P, which lies higher)."]}, "run_times": {"relaxation_and_ground_state": ["The learned potential PET-OMat, first guess at the structure, which DFT may not use (5 atoms): 11 s on 4 vCPUs (Intel Xeon).", "r²SCAN single point, 13 runs: from 10 s (5 atoms, 400 k-points, light settings) to 39 s (5 atoms, 1,125 k-points, spin-polarised) on 4 vCPUs (Intel Xeon), summing to 5.1 min.", "r²SCAN single point, 3 runs (10 atoms, spin-polarised): from 9 s (480 k-points) to 22 s (288 k-points, light settings) on 16 vCPUs, summing to 51 s.", "r²SCAN relaxation (5 atoms, 400 k-points, spin-polarised, 6 steps): 36 s on 4 vCPUs (Intel Xeon).", "r²SCAN relaxation, 3 runs (spin-polarised): from 8 s (10 atoms, 200 k-points, 5 steps) to 32 s (10 atoms, 200 k-points, 7 steps) on 16 vCPUs, summing to 65 s.", "r²SCAN single point with band energies (10 atoms, 480 k-points, bands at 186 k-points, spin-polarised): 64 s on 16 vCPUs (Intel Xeon).", "r²SCAN single point with density of states (10 atoms, 100 k-points, 800-point k-mesh for the density of states, spin-polarised): 36 s on 16 vCPUs (Intel Xeon).", "r²SCAN+SOC single point with density of states (10 atoms, 100 k-points, 800-point k-mesh for the density of states): 42 s on 16 vCPUs (Intel Xeon).", "Together these used 92 vCPU-minutes."]}}